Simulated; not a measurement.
{"formula": "Bi2O3", "space_group": "P2_1/c", "property": "the band gap in LAK, TASK, mTASK or HLE17, semilocal stand-ins for a hybrid", "method": {"name": "a meta-GGA made for gaps, starting from the crystal as relaxed in r²SCAN", "program": "VASP 6.6.1", "settings": {"functional": "LAK"}, "run_in": "LAK", "in_general": "Each meta-GGA is self-consistent on the ground state's structure and magnetic order, without spin–orbit coupling. Against measured gaps, our mean signed errors for s–p semiconductors and for insulators over 4.5 eV were: TASK +0.1 and −0.5 eV, mTASK +0.4 and +0.5, LAK −0.2 and −2.4, HLE17 −0.3 and −1.7, and r²SCAN −0.6 and −2.5. All were low for oxides with empty d shells, and TASK averaged −0.7 in oxides and fluorides. VASP gives the levels, and our own scripts find the band edges. Any check in GPAW calls Libxc through a wrapper of our own for LAK and HLE17, and makes some of its PAW files afresh."}, "values": {"band_gap_in_LAK_in_eV": 2.91, "excess_of_the_least_direct_gap_over_the_band_gap_in_LAK_in_eV": 0.21}, "structure": {"cell": {"a": 5.87, "b": 8.222, "c": 7.514, "beta": 112.94}, "sites": [["Bi", "4e", 0.0239, 0.1821, 0.3623], ["Bi", "4e", 0.4589, 0.5419, 0.723], ["O", "4e", 0.232, 0.5288, 0.9911], ["O", "4e", 0.2652, 0.5478, 0.3731], ["O", "4e", 0.277, 0.1963, 0.2084]], "relaxed_in": "r²SCAN", "starting_structure": "a measured one from the Crystallography Open Database"}, "notes_on_the_results": {"notes": ["Band gap in LAK, by VASP, on the structure that r²SCAN gave: 2.91 eV, indirect, from a point near k = (0.14, 0, −0.52) to Γ. The least direct gap is 3.13 eV, at a point near k = (0.27, 0, 0.27). Here k is in the reciprocal axes of the conventional cell.", "Band gap in r²SCAN itself, by our DFT code in the ground state: 2.76 eV, indirect, from a point near k = (0.14, 0, −0.52) to Γ."]}, "run_times": {"this_calculation": ["VASP, LAK ground state and band-edge search (20 atoms, 36 k-points): 18 min on 16 vCPUs (Intel Xeon)."]}}